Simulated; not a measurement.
{"series": "Capture at the levels of W_Ga in zinc-blende GaP", "what_changes": "the charge", "about": "These values are gathered from the members' own records, and the series may have further members that aren't given here. A pair of members is compared in the methods that have both. The methods disagree on it if two put it in opposite orders, each by more than any stated margin, and it's otherwise too close to tell if one is within that margin. Signs are counted likewise. A percentage is null where the mean size is within the margin. Agreement between methods doesn't show that they're right.", "quantities": [{"quantity": "the level above the valence band, in eV", "methods_and_checks": ["DFT, in supercells of 120 to 224 sites, with the screened hybrid HSE06, r²SCAN with 1/ε∞ of exact exchange (DD-r²SCAN), the middle-range hybrid HISS and plain r²SCAN. Each has its own band edges and its own curves, along the line between the two charges' minima. A small v is a vacancy. HSE06's levels passed their lab check, missing 55 measured ones, mostly in Si, Ge and GaN, by 0.13 eV on average (10% of the gap), while HISS's and r²SCAN's failed it. HSE06's differences within a host missed by 0.14 eV, nearly their own mean size, its only three in oxides were about 0.4 eV too shallow, and no gate oxide or silicon nitride was checked."], "members": [{"member": "(+1/0)", "HSE06": 1.06, "DD-r²SCAN": 1.12, "HISS": 1.26, "r²SCAN": 0.82}, {"member": "(0/-1)", "HSE06": 1.54, "DD-r²SCAN": 1.55, "HISS": 1.84, "r²SCAN": 1.21}], "agreement": {"margin": 0.03, "all methods": {"on_each_member's_sign": {"agree": 2, "disagree": 0}, "on_each_pair's_order": {"agree": 1, "disagree": 0}}, "DD-r²SCAN against HSE06": {"on_each_member's_sign": {"agree": 2, "disagree": 0}, "on_each_pair's_order": {"agree": 1, "disagree": 0}, "mean_difference": 0.035, "mean_absolute_difference_as_percent_of_the_mean_size": 2.7, "mean_absolute_difference_in_changes_between_members_as_percent_of_their_mean_size": 10.4}, "HISS against HSE06": {"on_each_member's_sign": {"agree": 2, "disagree": 0}, "on_each_pair's_order": {"agree": 1, "disagree": 0}, "mean_difference": 0.25, "mean_absolute_difference_as_percent_of_the_mean_size": 19.2, "mean_absolute_difference_in_changes_between_members_as_percent_of_their_mean_size": 20.8}, "r²SCAN against HSE06": {"on_each_member's_sign": {"agree": 2, "disagree": 0}, "on_each_pair's_order": {"agree": 1, "disagree": 0}, "mean_difference": -0.285, "mean_absolute_difference_as_percent_of_the_mean_size": 21.9, "mean_absolute_difference_in_changes_between_members_as_percent_of_their_mean_size": 18.7}}}, {"quantity": "the mean of the two charges' relaxation energies, in eV", "methods_and_checks": ["DFT, in supercells of 120 to 224 sites, with the screened hybrid HSE06, r²SCAN with 1/ε∞ of exact exchange (DD-r²SCAN), the middle-range hybrid HISS and plain r²SCAN. Each has its own band edges and its own curves, along the line between the two charges' minima. A small v is a vacancy. These missed their lab check: 20 in HSE06, mostly in GaN, were too large by 0.17 eV on average (53% of their mean), as an offset and not a factor, though changes within a host were good to 28%."], "members": [{"member": "(+1/0)", "HSE06": 0.09, "DD-r²SCAN": 0.09, "HISS": 0.09, "r²SCAN": 0.08}, {"member": "(0/-1)", "HSE06": 0.08, "DD-r²SCAN": 0.08, "HISS": 0.09, "r²SCAN": 0.08}], "agreement": {"margin": 0.03, "all methods": {"on_each_member's_sign": {"agree": 2, "disagree": 0}, "on_each_pair's_order": {"agree": 0, "disagree": 0, "too_close_to_tell": 1}}, "DD-r²SCAN against HSE06": {"on_each_member's_sign": {"agree": 2, "disagree": 0}, "on_each_pair's_order": {"agree": 0, "disagree": 0, "too_close_to_tell": 1}, "mean_difference": 0.0, "mean_absolute_difference_as_percent_of_the_mean_size": 0.0, "mean_absolute_difference_in_changes_between_members_as_percent_of_their_mean_size": null}, "HISS against HSE06": {"on_each_member's_sign": {"agree": 2, "disagree": 0}, "on_each_pair's_order": {"agree": 0, "disagree": 0, "too_close_to_tell": 1}, "mean_difference": 0.005, "mean_absolute_difference_as_percent_of_the_mean_size": 5.9, "mean_absolute_difference_in_changes_between_members_as_percent_of_their_mean_size": null}, "r²SCAN against HSE06": {"on_each_member's_sign": {"agree": 2, "disagree": 0}, "on_each_pair's_order": {"agree": 0, "disagree": 0, "too_close_to_tell": 1}, "mean_difference": -0.005, "mean_absolute_difference_as_percent_of_the_mean_size": 5.9, "mean_absolute_difference_in_changes_between_members_as_percent_of_their_mean_size": null}}}]}